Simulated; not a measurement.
{"formula": "CuCo2Cr6Se12", "space_group": "C2/m", "property": "relaxed structure and formation energy", "method": {"name": "r²SCAN", "program": "dft", "known_error": "On magnetic metals in our tests, it missed measured formation enthalpies by 0.08 eV per atom and volumes by 2% on average. Its competing phases and elements may have used any of our builds. Put on one zero, their energies agreed within 0.13 meV per atom in nine of ten, but about one magnetic run in fifty ended in another state."}, "notes": ["A learned potential took the relaxation's first steps, and DFT finished it. No distortion of lower symmetry was looked for, except any that an order of spins or orbitals brings, so the crystal may be unstable against one.", "The hull is built from a list of measured and predicted phases of these elements, in the same method. Most of those were relaxed by a learned potential and then loosely by DFT, which in a few left the potential's cell as it was.", "In our tests the cohesive energies of 22 transition metals missed by 0.4 eV per atom on average, and a compound carries its elements' errors in proportion.", "The states at the Fermi level are averaged over about 0.1 eV.", "A label such as Cr1 counts that element's sites, in the structure's order.", "Without a U, r²SCAN can turn an insulating sulfide or selenide with moments into a metal, as r²SCAN did GaV₄S₈ in our tests, though most such metals had no gap in HSE06 either.", "r²SCAN can give a metal moments that are too large, or that the real one lacks, and can choose the wrong order."], "caution": "Some of these results are doubtful; see the notes after them.", "values": {"formation_energy_eV_per_atom": -0.659, "energy_above_hull_meV_per_atom": 50, "cohesive_energy_eV_per_atom": 3.74, "band_gap_eV": 0.0, "states_at_fermi_level_per_eV_per_atom": 0.23, "unenhanced_sommerfeld_coefficient_mJ_per_K2_per_mol_of_atoms": 0.53, "density_g_per_cm3": 5.97, "volume_Å3_per_atom": 19.09, "magnetic_order": "antiferromagnetic", "kind_of_order_is_decided_in_this_method": false, "net_moment_μB_per_formula_unit": 0.0, "dimensions_of_bonding": 3, "is_polar": false, "nearest_neighbours_Å": {"Cr–Se": 2.49, "Co–Se": 2.51, "Cu–Se": 2.56}, "neighbours": {"Cu": "6 Se (2 at 2.56 and 4 at 2.60 Å) and 2 Cr at 2.99 Å [CuSe₆ octahedron]", "Co": "6 Se at 2.51 to 2.60 Å and 2 Cr at 2.95 and 2.99 Å [CoSe₆ octahedron]", "Cr1": "6 Se (3 at 2.50, 1 at 2.57 and 2 at 2.58 Å) [CrSe₆ octahedron, angles 84 to 94°]", "Cr2": "6 Se at 2.50 to 2.58 Å and 1 Cu at 2.99 Å [CrSe₆ octahedron, angles 84 to 95°]", "Cr3": "6 Se at 2.49 to 2.59 Å and 1 Co at 2.95 Å [CrSe₆ octahedron, angles 84 to 95°]", "Se1 and Se4": "3 Cr at 2.56 to 2.59 Å and 2 Co at 2.59 to 2.60 Å", "Se2": "3 Cr (2 at 2.49 and 1 at 2.52 Å) and 1 Cu at 2.56 Å", "Se3 and Se6": "3 Cr at 2.50 to 2.52 Å and 1 Co at 2.51 to 2.53 Å", "Se5": "3 Cr (1 at 2.55 and 2 at 2.58 Å) and 2 Cu at 2.60 Å"}, "shortest_distances_of_other_pairs_Å": {"Cr–Cr": 3.44, "Cu–Cu": 3.65, "Co–Co": 3.65}, "lowest_mixture_of_other_formulas": [{"formula": "CoCr2Se4", "space_group": "Fd-3m", "share_of_atoms": 0.556, "formation_energy_eV_per_atom": -0.711, "structure_is_from": "our own calculations"}, {"formula": "Cu3CoCr8Se16", "space_group": "P-4m2", "share_of_atoms": 0.444, "formation_energy_eV_per_atom": -0.708, "structure_is_from": "the Materials Project"}], "energy_above_that_mixture_meV_per_atom": 50}, "structure": {"cell": {"a": 13.152, "b": 3.652, "c": 17.19, "beta": 103.88}, "sites": [["Cu", "2a", 0, 0, 0], ["Co", "4i", 0.3352, 0, 0.3331], ["Cr", "4i", 0.1693, 0, 0.4253], ["Cr", "4i", 0.1674, 0, 0.9091], ["Cr", "4i", 0.501, 0, 0.2442], ["Se", "4i", 0.0227, 0, 0.6548], ["Se", "4i", 0.0271, 0, 0.1528], ["Se", "4i", 0.3066, 0, 0.1831], ["Se", "4i", 0.3082, 0, 0.6754], ["Se", "4i", 0.3567, 0, 0.9912], ["Se", "4i", 0.3628, 0, 0.484]], "relaxed_in": "r²SCAN", "before_relaxation": {"source": "a calculated one from the Materials Project", "space_group": "C2/m", "cell": {"a": 12.742, "b": 3.669, "c": 17.097, "beta": 102.15}, "sites": [["Cu", "2a", 0, 0, 0], ["Co", "4i", 0.3333, 0, 0.3338], ["Cr", "4i", 0.1666, 0, 0.4269], ["Cr", "4i", 0.1665, 0, 0.907], ["Cr", "4i", 0.4991, 0, 0.2408], ["Se", "4i", 0.0302, 0, 0.6563], ["Se", "4i", 0.0328, 0, 0.1518], ["Se", "4i", 0.3015, 0, 0.1858], ["Se", "4i", 0.3038, 0, 0.6755], ["Se", "4i", 0.3551, 0, 0.993], ["Se", "4i", 0.3652, 0, 0.4811]]}}, "notes_on_the_results": {"notes": ["Through its 6 Se, Cu shares faces with 2 Cr, edges with 2 Cu, and corners with 12 Cr. Through its 6 Se, Co shares faces with 2 Cr, edges with 2 Co, and corners with 12 Cr. Through its 6 Se, Cr1 shares a face with 1 Co, edges with 6 Cr, and corners with 6 Co. Through its 6 Se, Cr2 shares a face with 1 Cu, edges with 6 Cr, and corners with 4 Cu and 2 Co. Through its 6 Se, Cr3 shares a face with 1 Co, edges with 6 Cr, and corners with 2 Cu and 4 Co.", "The formation energy is relative to fcc Cu, ferromagnetic fcc Co (lower in r²SCAN than its usual form), antiferromagnetic bcc Cr and trigonal Se.", "No other structure of this formula was found to lie lower.", "The magnetic order is undecided, since the lowest states are too close to rank with confidence."]}, "run_times": {"relaxation_and_ground_state": ["The learned potential PET-OMat, first guess at the structure, which DFT may not use (21 atoms): 11 s on 4 vCPUs (AMD EPYC).", "r²SCAN single point, 81 runs: from 15 s (21 atoms, 40 k-points, spin-polarised) to 3.7 min (42 atoms, 192 k-points, spin-polarised) on 16 vCPUs, summing to 73 min.", "r²SCAN relaxation, 9 runs (spin-polarised): from 68 s (21 atoms, 108 k-points, 6 steps) to 3.4 min (42 atoms, 54 k-points, 7 steps) on 16 vCPUs (AMD EPYC), summing to 17 min.", "r²SCAN single point with band energies (42 atoms, 192 k-points, bands at 103 k-points, spin-polarised): 4.9 min on 16 vCPUs (AMD EPYC).", "Together these used 25 vCPU-hours."]}}